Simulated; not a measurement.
{"formula": "CsLu2F7", "space_group": "Cmmm", "property": "refractive index and optical absorption", "method": {"name": "r²SCAN by independent particles, moved to HSE06's gap, without excitons, local fields, phonons or spin–orbit coupling", "program": "dft", "known_error": "In our tests on 54 crystals with direct gaps over 1.2 eV, it missed the refractive index measured below the gap by 3% on average, while Abbe numbers were about a quarter too high, and absorption near the edge was often only half the measured."}, "notes": ["r²SCAN puts lutetium's filled 4f level too high, so it may form the valence top here or mix into it, where a real crystal's doesn't.", "The onsets rest on HSE06's gap, which is too narrow in such halides, and leave out excitons, which lower a real edge and so take back part of that error. In our tests on five, that gap lay from 1.5 eV under the measured edge of absorption to 0.3 above it.", "The remaining notes are on the crystal's structure and ground state.", "r²SCAN puts Lu's filled 4f levels above fluorine's 2p band, so a fluoride's gap can be too narrow in r²SCAN. In our tests two Lu fluorides' gaps lay 1.2 to 1.3 eV under those with Y in place of Lu, against 0.2 to 0.3 in HSE06.", "The gap of a halide in r²SCAN is typically 25 to 35% too narrow, by our tests."], "caution": "Some of these results are doubtful; see the notes after them.", "values": {"refractive_index_at_long_wavelengths": 1.49, "electronic_permittivity": 2.23, "refractive_index_at_589_nm": 1.5, "birefringence_at_long_wavelengths": 0.005, "birefringence_at_589_nm": 0.005, "abbe_number": 100, "onset_of_direct_absorption_at_1_per_μm_eV": 9.04, "onset_above_band_gap_eV": 0.27, "onset_of_direct_absorption_at_10_per_μm_eV": 10.4, "direct_absorption_at_589_nm_per_μm": 0, "efficiency_of_an_ideal_solar_cell_0.5_μm_thick_by_direct_absorption_percent": 0.0}, "structure": {"cell": {"a": 6.869, "b": 11.384, "c": 4.311}, "sites": [["Cs", "2a", 0, 0, 0], ["Lu", "4j", 0, 0.3086, 0.5], ["F", "2c", 0.5, 0, 0.5], ["F", "4i", 0, 0.3011, 0], ["F", "8q", 0.1889, 0.1493, 0.5]], "relaxed_in": "r²SCAN", "starting_structure": "a guess, made by putting other elements into another crystal's structure, and relaxing or resizing it with learned potentials"}, "ground_state": {"method": "r²SCAN", "program": "dft", "energy_above_hull_meV_per_atom": 0, "magnetic_order": "none"}, "notes_on_the_results": {"notes": ["Every transition is moved up by 1.90 eV, which makes the least direct gap 8.81 eV, as in HSE06. The band gap in HSE06 is 8.77 eV, and without phonons nothing is absorbed between the two.", "The transition across r²SCAN's least direct gap, at Γ, is weak: its Kane energy 2|p|²/m is 0.52 eV, as a mean over polarisations (0.00 along a, 0.00 along b and 1.6 along c). The first transition at that point whose mean Kane energy is 1 eV or more lies 1.72 eV higher.", "Some polarisation reaches 1 per μm at 8.89 eV, and at 9.16 eV all of them do, a spread of 0.28 eV. By axis, it is first reached at 9.16 eV along a, 9.14 eV along b and 8.89 eV along c.", "Up to 16 eV, the mean ε₂, smoothed by 0.1 eV, has peaks of 1.5 at 11.0 eV and 3.2 at 13.6 eV.", "Spin–orbit coupling, which is left out, narrows the least direct gap by 0.08 eV, and may move the onsets by as much."]}, "run_times": {"this_property": ["HSE06 single point with band energies (10 atoms, 45 k-points, bands at 7 k-points): 12 s on 16 vCPUs (Intel Xeon).", "r²SCAN single point with independent-particle optics (10 atoms, 120 k-points, 60-point k-mesh for the optics, 104 bands, k·p interpolation between the k-points): 62 s on 4 vCPUs (AMD EPYC).", "r²SCAN single point with independent-particle optics (10 atoms, 120 k-points, 1 k-point for the optics, 36 empty bands): 14 s on 4 vCPUs (AMD EPYC).", "Together these used 8.3 vCPU-minutes."]}}